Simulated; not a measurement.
{"formula": "Cs2PdCrS4", "space_group": "Fddd", "property": "magnetic ground state among collinear orders", "method": {"name": "r²SCAN+rVV10", "program": "dft", "known_error": "On insulators without a U in our tests, it told rightly whether a magnet has a net moment or is an antiferromagnet in 124 of 135, missed measured ordered moments by 0.4 μB on average, and gave an order to 9 of 22 that really have none. Its competing phases and elements may have used any of our builds. Put on one zero, their energies agreed within 0.13 meV per atom in nine of ten, but about one magnetic run in fifty ended in another state."}, "caution": "Some of these results are doubtful; see the notes after them.", "values": {"magnetic_order": "none", "kind_of_order_is_decided_in_this_method": true, "net_moment_μB_per_formula_unit": 0.0}, "structure": {"origin_choice": 2, "cell": {"a": 5.453, "b": 14.008, "c": 23.411}, "sites": [["Cs", "16g", 0.125, 0.125, 0.3024], ["Pd", "8a", 0.125, 0.125, 0.125], ["Cr", "8b", 0.125, 0.125, 0.625], ["S", "32h", 0.0888, 0.2842, 0.8218]], "relaxed_in": "r²SCAN+rVV10", "starting_structure": "a calculated one from the Alexandria database"}, "ground_state": {"method": "r²SCAN+rVV10", "program": "dft", "energy_above_hull_meV_per_atom": 111}, "notes_on_the_results": {"notes": ["No lower state came from starting with parallel or opposed spins.", "In r²SCAN+rVV10, a gap as narrow as this crystal's is often half the real one, or less."]}}